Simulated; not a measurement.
{"formula": "AgCoIrO6", "space_group": "P-31c", "property": "relaxed structure and formation energy", "method": {"name": "r²SCAN+U (U = 2.3 eV on Co)", "program": "Our DFT code, and our DFT code for spin–orbit coupling, in r²SCAN's locally collinear form", "known_error": "On oxides and halides with a U in our tests, it missed measured formation enthalpies by 0.03 eV per atom and volumes by 1% on average. Its competing phases and elements may have used any of our builds. Put on one zero, their energies agreed within 0.13 meV per atom in nine of ten, but about one magnetic run in fifty ended in another state."}, "notes": ["A learned potential took the relaxation's first steps, and DFT finished it. No distortion of lower symmetry was looked for, except any that an order of spins or orbitals brings, so the crystal may be unstable against one.", "The values with spin–orbit coupling rest on a further run, with no atom moved and the spins started along c. All the others leave it out. In our tests on six compounds, our DFT code and VASP differed by 0.01 eV per atom on average in the coupling's effect on the formation energy.", "The hull is built from a list of measured and predicted phases of these elements, in the same method. Most of those were relaxed by a learned potential and then loosely by DFT, which in a few left the potential's cell as it was.", "The energies of the metals with a U, and of O₂, F₂ and Cl₂, each have a shift that is fitted to measured formation enthalpies.", "The states at the Fermi level are averaged over about 0.1 eV.", "The formation energy is relative to fcc Ag, Co's fitted energy, fcc Ir and O₂'s fitted energy.", "Our list of phases has no other structure of this formula, so none was compared.", "The magnetic orders were compared without spin–orbit coupling, which is strong on Ir, and can change which is lowest.", "r²SCAN+U can choose the wrong magnetic order, or give one to a crystal that really has none."], "caution": "Some of these results are doubtful; see the notes after them.", "structure": {"cell": {"a": 4.995, "c": 9.121}, "sites": [["Ag", "2b", 0, 0, 0], ["Co", "2c", "1/3", "2/3", 0.25], ["Ir", "2d", "2/3", "1/3", 0.25], ["O", "12i", 0.0034, 0.3752, 0.1362]], "relaxed_in": "r²SCAN+U (U = 2.3 eV on Co)", "before_relaxation": {"source": "a calculated one from the Alexandria database", "space_group": "P-31c", "cell": {"a": 5.061, "c": 9.342}, "sites": [["Ag", "2b", 0, 0, 0], ["Co", "2c", "1/3", "2/3", 0.25], ["Ir", "2d", "2/3", "1/3", 0.25], ["O", "12i", 0.0046, 0.3777, 0.1377]]}}, "values": {"formation_energy_eV_per_atom": -0.684, "energy_above_hull_meV_per_atom": 89, "band_gap_eV": 0.0, "states_at_fermi_level_per_eV_per_atom": 0.46, "unenhanced_sommerfeld_coefficient_mJ_per_K2_per_mol_of_atoms": 1.09, "density_g_per_cm3": 7.67, "volume_Å3_per_atom": 10.95, "magnetic_order": "antiferromagnetic", "kind_of_order_is_decided_in_this_method": false, "net_moment_μB_per_formula_unit": 0.0, "formation_energy_with_spin_orbit_eV_per_atom": -0.696, "band_gap_with_spin_orbit_eV": 0.0, "states_at_fermi_level_with_spin_orbit_per_eV_per_atom": 0.46, "dimensions_of_bonding": 3, "is_polar": false, "nearest_neighbours_Å": {"Co–O": 1.87, "Ir–O": 1.9, "Ag–O": 2.24}, "neighbours": {"Ag": "6 O at 2.24 Å [AgO₆ octahedron]", "Co": "6 O at 1.87 Å [CoO₆ octahedron, angles 81 to 95°]", "Ir": "6 O at 1.90 Å [IrO₆ octahedron, angles 80 to 95°]", "O": "1 Co at 1.87 Å, 1 Ir at 1.90 Å (Co–O–Ir 100°) and 1 Ag at 2.24 Å"}, "shortest_distances_of_other_pairs_Å": {"Co–Ir": 2.88, "Ag–Co": 3.68, "Ag–Ir": 3.68}, "lowest_mixture_of_other_formulas": [{"formula": "CoIrO4", "space_group": "I4_1md", "share_of_atoms": 0.333, "formation_energy_eV_per_atom": -1.057, "structure_is_from": "Alexandria"}, {"formula": "Ag2Ir2O7", "space_group": "Fd-3m", "share_of_atoms": 0.306, "formation_energy_eV_per_atom": -0.694, "structure_is_from": "Alexandria"}, {"formula": "AgCoO2", "space_group": "P6_3/mmc", "share_of_atoms": 0.222, "formation_energy_eV_per_atom": -0.935, "structure_is_from": "the Materials Project"}, {"formula": "O2", "share_of_atoms": 0.139}], "energy_above_that_mixture_meV_per_atom": 89}, "notes_on_the_results": {"notes": ["Through its 6 O, Ag shares corners with 6 Co and 6 Ir. Through its 6 O, Co shares edges with 3 Ir, and corners with 6 Ag. Through its 6 O, Ir shares edges with 3 Co, and corners with 6 Ag.", "The magnetic order is undecided, since the lowest states are too close to rank with confidence.", "In its magnetic order, a distortion shifts atoms by up to 0.02 Å, which is averaged out in the structure that is given.", "Occupations of the d shells' natural orbitals, out of 1 for each spin, with U = 2.3 eV on Co: Co, majority 0.99, 0.96, 0.94, 0.37, 0.36 and minority 0.98, 0.95, 0.94, 0.37 × 2.", "The crystal comes out as a metal with its U, which suits insulators: a U favours moments, and an order of charges or orbitals that would open a gap can be missed.", "That build's U acts on slightly different orbitals, and its runs started from the ground state's moments, but not from its filling of the orbitals. Of the runs with and without the coupling, our DFT code warned, as it usually does for a metal with a U, that a state with another order of spins, orbitals or charges may be lower and have a gap.", "With spin–orbit coupling, Ir's spin density can point many ways within each atom, and r²SCAN has no unique form for that. The run with it takes the locally collinear form, which follows the spin's direction at each point. The gap and Ir's spin can depend strongly on that choice, and on the code. The projected form, which is our DFT code's default and takes only the spin along one axis, tends to give narrower gaps, and the multicollinear form wider ones. None is known to be the most accurate. We haven't tested this form's energies or densities of states against another code."]}, "run_times": {"relaxation_and_ground_state": ["The learned potential PET-OMat, first guess at the structure, which DFT may not use (18 atoms): 8 s on 4 vCPUs (AMD EPYC).", "Our DFT code, r²SCAN+U single point, 25 runs (18 atoms): from 14 s (144 k-points, light settings) to 70 s (48 k-points, spin-polarised) on 4 vCPUs (Intel Xeon), summing to 15 min.", "Our DFT code, r²SCAN+U single point, 20 runs (spin-polarised): from 10 s (18 atoms, 144 k-points, light settings) to 6.1 min (36 atoms, 300 k-points) on 16 vCPUs, summing to 21 min.", "Our DFT code, r²SCAN+U search for the lowest filling of the orbitals, 2 runs (18 atoms, spin-polarised, light settings): 1.8 min (18 k-points) and 15 min (12 k-points) on 4 vCPUs (Intel Xeon).", "Our DFT code, r²SCAN+U relaxation, 7 runs (spin-polarised): from 16 s (18 atoms, 256 k-points, 6 steps) to 3.3 min (36 atoms, 90 k-points, 10 steps) on 16 vCPUs, summing to 13 min.", "Our DFT code, r²SCAN+U single point with band energies (36 atoms, 300 k-points, bands at 197 k-points, spin-polarised): 2.3 min on 16 vCPUs (AMD EPYC).", "Our DFT code, r²SCAN+U single point (36 atoms, 54 k-points, with the density of states on a finer mesh, spin-polarised): 93 s on 16 vCPUs (Intel Xeon).", "Our DFT code, r²SCAN+U+SOC single point (36 atoms, 54 k-points, with the density of states on a finer mesh): 29 min on 16 vCPUs (Intel Xeon).", "Together these used 20 vCPU-hours."]}}